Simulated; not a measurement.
{"formula": "La3AgO6", "space_group": "P2/m", "property": "point defect", "of": {"defect": "Mg on La's site", "site": ["La", "2n", 0.3854, 0.5, 0.2258]}, "method": {"name": "r²SCAN supercell at one k-point, searched from several starting structures in PBEsol, corrected for its size, and set against HSE06's band edges", "program": "VASP 6.6.1, with our DFT code for the band edges and the permittivity, and pydefect 0.10.1 for the correction", "known_error": "Twenty-four acceptors' levels were 0.26 eV from measured ones on average, and mostly too deep; formation energies were 0.5 eV off for Schottky and Frenkel pairs, nearly all in halides, and a like calculation of neutral oxygen vacancies was 0.8 eV off."}, "notes": ["This Mg has no valence electron left to give once the defect's charge is −1, so at +1 the further holes are on the host's atoms. Only the nearest neighbours are listed, so longer bonds may be left out. HSE06 often makes so wide a gap too narrow, by a few tenths of an eV or, in the widest, by over 2 eV, so levels may lie further from one edge or both than is given, and one just inside the true gap may be missed. The edges' error also passes into the formation energies of charged states, and of those with a shallow or localised carrier.", "The remaining notes are on the crystal's structure and ground state.", "In our tests on oxides and fluorides of Cu or Ag that is beyond divalent, the gap in r²SCAN was typically 45 to 65% narrower than HSE06's, which may itself be too wide."], "caution": "Some of these results are doubtful; see the notes after them.", "structure": {"cell": {"a": 3.979, "b": 5.754, "c": 6.978, "beta": 104.16}, "sites": [["Ag", "1a", 0, 0, 0], ["La", "1c", 0, 0, 0.5], ["La", "2n", 0.3854, 0.5, 0.2258], ["O", "2l", 0.5, 0.2538, 0.5], ["O", "4o", 0.1375, 0.2487, 0.8332]], "relaxed_in": "r²SCAN", "starting_structure": "a calculated one, made by putting other elements into a structure from the Materials Project or the Crystallography Open Database and relaxing it with the learned potential PET-OMat"}, "values": {"host_band_gap_eV": 2.47, "stable_charges": [2, 1, -1], "transition_levels": [{"charges": "+2/+1", "above_valence_band_eV": 0.92, "below_conduction_band_eV": 1.55}, {"charges": "+1/-1", "above_valence_band_eV": 1.08, "below_conduction_band_eV": 1.39}], "formation_energy_with_fermi_level_at_valence_band_top_eV": {"+2": 0.4, "+1": 1.32, "-1": 3.48}, "formation_energy_with_fermi_level_in_mid_gap_eV": 2.25, "growth_for_these_energies": {"chemical_potentials_from_elements_at_0_K_eV": {"Mg": -5.39, "La": -8.38}, "in_equilibrium_with": ["solid La₂AgO₄ (structure by analogy)", "solid La₂O₃ from the Materials Project", "solid MgO from the Materials Project"]}, "unpaired_electrons": {"+2": 1, "+1": 0, "-1": 0}}, "ground_state": {"method": "r²SCAN", "program": "our DFT code", "energy_above_hull_meV_per_atom": 0, "magnetic_order": "none"}, "notes_on_the_results": {"notes": ["Charges from +3 to −1 were calculated, in a supercell of 60 atoms whose images lie 10.5 Å apart. There, at one mean-value k-point, away from Γ, VASP relaxed 16 defect structures with PBEsol, and then, with r²SCAN, the best at each charge that the defect held. A relaxation stops, often at its first step in the second functional, once it is predicted to gain under 4 meV more in the first or 8 meV in the second, and that gain is counted. One that runs out of steps may have up to 50 meV left. The size correction (after Kumagai and Oba) uses a static permittivity of 15 to 22 by axis. Of two sites it is on the one that is lowest at a charge of −1, by 1.02 eV in PBEsol. Its other charges were started only there, and on another site its levels may differ.", "Aligned by the mean electrostatic potential, HSE06's valence-band top lies 0.76 eV below r²SCAN's, and its conduction-band bottom 0.32 eV above r²SCAN's, whose gap is 1.39 eV with the supercell's settings. Unless it is said below, a deep level stays put while those edges move, so its depth changes by that edge's shift.", "The level (+1/−1) takes more than one electron at once (negative U), and there the charge 0 lies 0.30 eV higher with its hole self-trapped (and its self-interaction taken out).", "At a charge of −1, it has 4 O at 2.02 to 2.10 Å, where La had 6 O at 2.33 to 2.50 Å (of which 2 O are now 2.96 Å away), and lies 0.6 Å off the site. At a charge of +1, it has 4 O at 2.02 Å, where La had 6 O at 2.33 to 2.50 Å (of which 2 O are now 2.77 to 2.85 Å away), and lies 0.4 Å off the site, and 2 O atoms have moved 0.6 to 0.7 Å towards the defect's site, and two O have formed a bond of 1.53 Å. At a charge of +2, with one unpaired electron and 77% of the atoms' spin on two O, it has 6 O at 2.04 to 2.48 Å, where La had 6 O at 2.33 to 2.50 Å (of which 1 O is now 2.94 Å away), and lies 0.6 Å off the site, and one O atom has moved 1.0 Å towards the defect's site, and two O have formed a bond of 1.38 Å.", "By these energies the crystal can't form from O₂ at 1000 K and 1 bar (−1.10 eV for O), so the growth that needs the least of that gas is taken, whether or not it is the best.", "The following capture's numbers are only for information, and aren't settled, since one of its two states is never stable. At a charge of 0 the defect can capture an electron from the conduction-band bottom, which frees 1.69 eV. The atoms then move, by 3.2 amu^½ Å in mass-weighted distance, and give 0.96 eV to phonons, so the emission peaks at 0.73 eV. Of that relaxation, 0.27 eV is the correction for the cell's size, mostly for the ions' polarisation beyond it. The motion and its forces are only those within the cell. By the forces that set off that motion, the phonons' mean energy is 43 meV, and so the Huang–Rhys factor is 22. That makes the band 0.48 eV wide at half its height in the cold, and 0.58 eV at 300 K. The two states' parabolas cross 0.14 eV up, which is the classical barrier to capture without light. Any error in HSE06's gap passes into these energies. This capture is at the level (0/−1), 0.78 eV above the valence-band top and 1.69 eV below the conduction-band bottom. That isn't among the levels above, since the state at a charge of 0 misses being stable by 0.30 eV where it comes nearest. In that state the hole traps itself. It is shared by two O, which close from 2.84 to 2.43 Å and hold 42% and 36% of its orbital.", "With the Fermi level at the valence-band top, the formation energy is 2.70 eV at a charge of 0. By these runs that charge is never stable.", "The remaining notes are on the crystal's structure and ground state.", "The crystal's relaxation began in space group P-1 with 10 atoms in the primitive cell, and ended within 0.03 Å of the higher symmetry of space group P2/m."]}, "run_times": {"this_property": ["Our DFT code, r²SCAN single point (10 atoms, 60 k-points): 18 s on 4 vCPUs (Intel Xeon).", "Our DFT code, r²SCAN single point (10 atoms, 256 k-points): 6 s on 16 vCPUs (AMD EPYC).", "Our DFT code, HSE06 single point with band energies (10 atoms, 108 k-points, bands at 4 k-points): 3.4 min on 16 vCPUs (Intel Xeon).", "Our DFT code, r²SCAN single point with band energies (10 atoms, 128 k-points, bands at 4 k-points): 22 s on 4 vCPUs (Intel Xeon).", "Our DFT code, r²SCAN DFPT Γ-point phonons, permittivity and Born charges with their ground state (10 atoms, 90 k-points, further k-points of its own for the field's response): 38 s on 16 vCPUs (AMD EPYC).", "pydefect, finite-size charge corrections, 27 runs: 2 to 5 s each on 4 vCPUs, summing to 75 s.", "Its runs, timed or not, include those on the perfect crystal, and any on an element, but not those behind its hull of competing phases."]}}